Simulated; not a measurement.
{"formula": "Ba4SiP4", "space_group": "P-43n", "property": "vacancy", "of": {"defect": "Ba vacancy", "site": ["Ba", "8e", 0.1462, 0.1462, 0.1462], "charge": 0}, "method": {"name": "r²SCAN+rVV10 supercell, relaxed in a fixed cell", "program": "dft", "known_error": "In 25 pure metals the vacancy's energy was 0.3 eV from the measured one on average and up to 1.1 eV off, and five vacancies other than O's in compounds with a gap were 0.2 to 1.1 eV too low; no alloy or metallic compound was checked, and of magnetic compounds only two oxides, whose O vacancies were 0.3 and 0.9 eV too high."}, "notes": ["It is in a supercell of 72 atoms that repeats every 13.0 Å.", "In the compound the chemical potential of Ba is at most its element's, and wherever it is lower, the vacancy costs less by as much.", "Only the neutral defect was calculated, though in a crystal with a gap a charged one may cost less.", "An element's sites are numbered in the order in which the structure lists them.", "The remaining notes are on the crystal's structure and ground state.", "The gap in r²SCAN+rVV10 is typically 20 to 30% too narrow, by our tests."], "values": {"formation_energy_with_its_atom_put_in_its_element_eV": 4.71, "element_as": "bcc Ba (space group Im-3m)", "change_of_net_moment_muB": 0.0}, "structure": {"cell": {"a": 13.02}, "sites": [["Ba", "8e", 0.1462, 0.1462, 0.1462], ["Ba", "24i", 0.093, 0.3538, 0.8668], ["Si", "2a", 0, 0, 0], ["Si", "6c", 0.25, 0.5, 0], ["P", "8e", 0.3984, 0.3984, 0.3984], ["P", "24i", 0.101, 0.3462, 0.6086]], "relaxed_in": "r²SCAN+rVV10", "starting_structure": "a calculated one from the Materials Project"}, "ground_state": {"method": "r²SCAN+rVV10", "program": "dft", "energy_above_hull_meV_per_atom": 0, "magnetic_order": "none"}, "notes_on_the_results": {"notes": ["Of the sites that DFT relaxed, the cheapest is Ba1. With no atom moved, it would take 5.22 eV in a run without spin, and perhaps far less with spin.", "Relaxing moves the nearest atoms: 1 Si by 0.14 Å outwards; 6 P by between 0.83 Å inwards and 0.29 Å outwards. That counts only the distance from the site, and the whole move is up to 1.44 Å. The only distance that shortens by 0.4 Å or more, to under 3.6 Å, is P–P, from 3.74 to 2.31 Å.", "The crystal's gap in r²SCAN+rVV10 is 1.31 eV, and the vacancy leaves no level deep in it, and no free electrons or holes. Its filled levels lie up to about 0.1 eV above the valence band.", "A learned potential (PET-OMat) gave DFT its first guesses. It also pushed the atoms around this vacancy to look for other minima, and the lowest that it reached in that way led DFT to a higher form. Four further starting structures for DFT had a new bond between two of the vacancy's anions. One of those gave the lowest form. Also relaxed: Ba1 from its first guess, 0.02 eV higher (its largest move is Ba's 0.24 Å); Ba2 from a pushed guess, 0.05 eV higher (its largest move is P's 1.19 Å and its shortest new contact is P–P at 2.31 Å); Ba2 from a starting structure with bonded anions, 0.18 eV higher (its largest move is P's 0.76 Å and its shortest new contact is P–P at 2.33 Å); Ba1 from a pushed guess, 0.20 eV higher; Ba2 from its first guess, 0.23 eV higher; Ba2 from a starting structure with bonded anions, 0.55 eV higher."]}, "run_times": {"this_property": ["The learned potential PET-OMat, relaxations of a supercell with a vacancy (71 atoms, 2 defect positions): 44 s on 16 vCPUs (Intel Xeon).", "r²SCAN+rVV10 relaxation in a fixed cell, 12 runs (4 k-points): from 25 s (71 atoms, 4 steps) to 2.9 min (71 atoms, spin-polarised, 7 steps) on 16 vCPUs, summing to 13 min.", "r²SCAN+rVV10 single point, 26 runs: from 11 s (72 atoms, 4 k-points) to 2.0 min (71 atoms, 4 k-points, spin-polarised) on 16 vCPUs, summing to 19 min.", "Together these used 8.8 vCPU-hours.", "Its runs, timed or not, include those on the perfect crystal, but not any shared ones behind its element's energy."]}}